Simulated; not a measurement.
{"formula": "PuPdIn", "space_group": "P6_3/mmc", "property": "magnetic ground state among collinear orders", "method": {"name": "r²SCAN", "program": "dft", "known_error": "On compounds of Ce, Yb and the actinides in our tests, it told rightly whether a magnet has a net moment or is an antiferromagnet in 29 of 41, and gave moments to 30 of 43 that have no magnetic order."}, "notes": ["The moments are spins alone, and a site's is that within a sphere whose radius is about 0.4 of its atom's shortest bond.", "The values with spin–orbit coupling rest on a further run, with no atom moved and the spins started along c. All the others leave it out. A small change in an actinide's spin doesn't show that the coupling matters little.", "A partly filled 5f shell has several states in r²SCAN, and a calculation can end in one that is up to 0.1 eV per atom above the lowest, with another gap and another ranking of the magnetic orders. In our tests, r²SCAN's volumes for metals with moments on plutonium ran from 6% too small to 10% too large.", "The moments on plutonium are the spins alone, without the orbital moment, which opposes the spin and is usually as large or larger. The real moments on plutonium, and their order, may be quite different, and in many such metals they vanish. With five 5f electrons plutonium's real moment is about 1 μB at most, and with six it is zero, so a larger spin here doesn't mean a larger real moment.", "DFT can miss strong correlation in the 5f bands of plutonium, so the real states at the Fermi level may be quite different.", "r²SCAN can give a metal moments that are too large, or that the real one lacks, and can choose the wrong order."], "caution": "Some of these results are doubtful; see the notes after them.", "structure": {"cell": {"a": 4.994, "c": 5.86}, "sites": [["Pu", "2a", 0, 0, 0], ["Pd", "2c", "1/3", "2/3", 0.25], ["In", "2d", "1/3", "2/3", 0.75]], "relaxed_in": "r²SCAN", "starting_structure": "a calculated one from the Alexandria database"}, "values": {"magnetic_order": "antiferromagnetic", "kind_of_order_is_decided_in_this_method": true, "net_moment_μB_per_formula_unit": 0.0, "site_moments_μB": {"Pu": [5.06, -5.06]}, "with_spin_orbit": {"sizes_of_spin_moments_μB": {"Pu": 4.84}}, "without_it_on_the_same_k_points": {"sizes_of_spin_moments_μB": {"Pu": 5.07}}, "list_of_orders": [{"order": "the ground state's order (spins opposed in none of the Pu–Pu pairs at 2.90 Å and 2/3 at 5.00 Å)", "energy_meV_per_magnetic_atom": -12.0}, {"order": "spins opposed in none of the Pu–Pu pairs at 2.90 Å and 1/3 at 5.00 Å", "energy_meV_per_magnetic_atom": -9.0}, {"order": "parallel spins", "energy_meV_per_magnetic_atom": 0}, {"order": "spins opposed in all of the Pu–Pu pairs at 2.90 Å and 2/3 at 5.00 Å", "energy_meV_per_magnetic_atom": 202}]}, "ground_state": {"method": "r²SCAN", "program": "dft", "energy_above_hull_meV_per_atom": 38}, "notes_on_the_results": {"notes": ["By their coarse meshes of k-points, the list's energies can be several meV off.", "The crystal lies 38 meV per atom above another structure of this formula, one built by analogy with a form of CePdIn, in space group P-62m.", "Spins are parallel out to 2.93 Å, and opposed in 2/3 of the Pu–Pu pairs at 4.99 Å and in 2/3 at 5.79 Å. The spins form alternating (100) layers, 4.3 Å apart.", "This is the lowest state found from seven collinear starts. The list's distances and energies, per Pu, are from rougher runs with fewer k-points, on the structure relaxed from parallel spins. With the two compared states relaxed and with the full k-points, this state lies 11.7 meV per Pu below parallel spins. The list leaves out further states, from +202 up.", "In its magnetic order, a distortion strains the crystal by up to 0.3%, which is averaged out in the structure that is given."]}}